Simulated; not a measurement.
{"title": "Cu dissolved in PtAl₂", "series": ["Cu in intermetallic compounds, on a host atom's site", "Guests in PtAl₂, on the Al site", "Guests in PtAl₂, on the Pt site"], "method": "Plane-wave PAW DFT in our DFT code, in a neutral periodic cell of the ideal crystal, of fixed size, at 0 K, with no zero-point energy or spin–orbit coupling. The learned potential PET-OMat-S 1.0 proposed starting structures, and gives none of the values. r²SCAN relaxed them with quicker settings: a 2×2×2 k-mesh, a smearing of 0.2 eV, coarser grids, larger cores for a host's late metals, and plane waves that fade out around 390 eV. r²SCAN's energies are single points at those structures, on a 6×6×6 mesh (interpolated from a coarser one) with that cutoff at 570 eV and a search for lower electronic and magnetic states, and are extrapolated from a smearing of 0.1 eV to none. PBEsol, RPBE and optB86b-vdW gave single points on the coarse mesh, with spin only where r²SCAN has moments and with those structures stretched to each one's own lattice, and take r²SCAN's correction for the mesh.", "definitions": "A solution energy is that of putting one guest atom in the crystal, and is positive where that costs energy. The guest comes from face-centred cubic Cu. A removed host atom goes to a reservoir at either of two limits. Each is where the host meets that pure element (face-centred cubic Pt; face-centred cubic Al) or, if that comes first, where the other element's vacancies cost nothing. Each method has its own limits, which are named as in r²SCAN. These are outer bounds, which ignore antisites, the host's other compounds and any that the guest would form. A relaxation volume is by how much the defect would swell a free crystal, from the cell's pressure. The strain energy is roughly what that swelling would take off the solution energy, and hasn't been taken off. A route's highest saddle includes the making of any vacancy, and so is its activation energy in equilibrium, along its easiest direction. Routes and sites that aren't listed aren't compared, and may be lower.", "known_errors": "These solution energies haven't been checked against measurements. In compounds, activation energies were on average 51% off the measured ones, and 9 of 10 were too high. That misses our mark for the values. In tests, a final mesh 1.6 times as dense moved 9 solution energies by 0.03 eV on average (0.9% of their size, and 0.06 eV at most). Cells of twice the size moved 15 solution energies by 0.05 eV on average (1.4% of their size, and 0.19 eV at most). VASP in our DFT code's place moved 9 solution energies by 0.01 eV on average (0.3% of their size, and 0.03 eV at most).", "host": {"name": "PtAl₂", "structure": "fluorite", "space_group": "Fm-3m (225)", "r²SCAN lattice constants, Å": [5.906, 5.906, 5.906], "r²SCAN bulk modulus, GPa": 141, "supercell": "96 sites, at least 11.81 Å from their images", "formation energy, eV per atom": {"r²SCAN": -0.97, "PBEsol": -0.87, "RPBE": -0.88, "optB86b-vdW": -0.88}, "r²SCAN mean Bader charges, e": {"Pt": -4.03, "Al": 2.02}, "r²SCAN chemical potentials, in eV from the pure elements'": {"Pt-rich": {"Pt": 0.0, "Al": -1.45}, "Al-rich": {"Pt": -2.9, "Al": 0.0}}}, "sites": {"on the Pt site": {"solution energy, eV": {"against pure Pt": {"r²SCAN": 2.27, "PBEsol": 2.04, "RPBE": 2.09, "optB86b-vdW": 2.06}, "Pt-rich": {"r²SCAN": 2.27, "PBEsol": 2.04, "RPBE": 2.09, "optB86b-vdW": 2.06}, "Al-rich": {"r²SCAN": -0.63, "PBEsol": -0.55, "RPBE": -0.55, "optB86b-vdW": -0.6}}, "agreement": "r²SCAN, PBEsol, RPBE and optB86b-vdW put its value against pure Pt from 2.04 to 2.27 eV, a spread of 10% of r²SCAN's value.", "in r²SCAN": {"guest's nearest atoms' distances, Å": {"Al": [2.51, 2.52, 2.52, 2.52, 2.52, 2.52, 2.52, 2.52]}, "guest's Bader charge, e": -2.95, "guest's Bader volume, Å³": 28.9, "guest's moment, μB": 0.0, "relaxation volume, Å³": -3.8, "those distances in the perfect crystal, Å": {"Al": [2.56, 2.56, 2.56, 2.56, 2.56, 2.56, 2.56, 2.56]}, "guest's distance from the site, Å": 0.0, "largest move of a host atom, Å": 0.04, "strain energy of the fixed cell, eV": 0.0, "atoms around the guest (x y z from it, Å)": "Al 1.45 -1.45 -1.45; Al -1.45 -1.45 -1.45; Al -1.45 -1.45 1.45; Al 1.45 1.45 -1.45; Al -1.45 1.45 -1.45; Al -1.45 1.45 1.45; Al 1.45 1.45 1.45; Al 1.45 -1.45 1.45"}}, "on the Al site": {"solution energy, eV": {"against pure Al": {"r²SCAN": 1.45, "PBEsol": 1.41, "RPBE": 1.25, "optB86b-vdW": 1.36}, "Pt-rich": {"r²SCAN": 0.0, "PBEsol": 0.11, "RPBE": -0.07, "optB86b-vdW": 0.03}, "Al-rich": {"r²SCAN": 1.45, "PBEsol": 1.41, "RPBE": 1.25, "optB86b-vdW": 1.36}}, "agreement": "r²SCAN, PBEsol, RPBE and optB86b-vdW put its value against pure Al from 1.25 to 1.45 eV, a spread of 14% of r²SCAN's value.", "in r²SCAN": {"guest's nearest atoms' distances, Å": {"Pt": [2.57, 2.58, 2.58, 2.58], "Al": [2.92, 2.92, 2.93, 2.93, 2.93, 2.93]}, "guest's Bader charge, e": 0.15, "guest's Bader volume, Å³": 14.2, "guest's moment, μB": 0.0, "relaxation volume, Å³": -2.4, "those distances in the perfect crystal, Å": {"Pt": [2.56, 2.56, 2.56, 2.56], "Al": [2.95, 2.95, 2.95, 2.95, 2.95, 2.95]}, "guest's distance from the site, Å": 0.01, "largest move of a host atom, Å": 0.03, "strain energy of the fixed cell, eV": 0.0, "atoms around the guest (x y z from it, Å)": "Pt 1.49 -1.49 -1.48; Pt 1.48 1.49 1.49; Pt -1.49 1.49 -1.48; Pt -1.49 -1.49 1.49; Al 0.00 0.00 -2.92; Al 0.00 -2.92 0.00; Al 2.93 0.00 0.00; Al -2.93 0.00 0.00; Al 0.00 2.93 0.01; Al 0.00 0.00 2.93"}}}, "compared": {"Pt-rich": {"lowest of these sites": {"r²SCAN": "Al site", "PBEsol": "Al site", "RPBE": "Al site", "optB86b-vdW": "Al site"}, "each route's highest saddle over the guest on its lowest site, eV": {"by Al vacancies": {"r²SCAN": 1.97, "PBEsol": 2.09, "RPBE": 1.63, "optB86b-vdW": 1.88}}}, "Al-rich": {"lowest of these sites": {"r²SCAN": "Pt site", "PBEsol": "Pt site", "RPBE": "Pt site", "optB86b-vdW": "Pt site"}, "each route's highest saddle over the guest on its lowest site, eV": {"by Al vacancies": {"r²SCAN": 5.5, "PBEsol": 5.36, "RPBE": 4.75, "optB86b-vdW": 5.15}}}}, "run_times": ["r²SCAN relaxation of the perfect supercell, in our DFT code (96 atoms): 54 s on 16 vCPUs (Intel Xeon).", "r²SCAN single points at the full cutoff, on the fine mesh with a search for lower electronic states, and on the coarse mesh, in our DFT code, 3 runs (96 atoms): 28 to 32 s each on one H100.", "single points in PBEsol, RPBE, optB86b-vdW, in our DFT code, 3 runs (96 atoms): 11 to 12 s each on one H100.", "relaxations of a reference crystal or molecule in each functional, in our DFT code, 8 runs (1 to 3 atoms): 6 to 18 s each on 8 vCPUs (AMD EPYC).", "a search for single sites' forms with the learned potential PET-OMat-S 1.0, which only proposes structures, 2 runs (96 atoms): 75 to 81 s each on 4 vCPUs (AMD EPYC).", "r²SCAN relaxations of one site, in our DFT code, 2 runs (96 atoms): 29 to 35 s each on 8 vCPUs (AMD EPYC)."]}